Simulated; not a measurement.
{"formula": "InGa3O6", "space_group": "Cm", "property": "quasiparticle band gap", "method": {"name": "G₀W₀ from r²SCAN, without phonons or spin–orbit coupling, but for the values that name the coupling", "program": "dft", "known_error": "In our tests on 25 oxides such as SnO₂, CaO and LaAlO₃, G₀W₀ from r²SCAN missed 12 measured band gaps by 0.4 eV on average, either way, and lay 0.3 above 13 edges of absorption."}, "notes": ["For the gap with spin–orbit coupling, each band edge is moved as the coupling moves it in r²SCAN.", "Excitons absorb light below this gap: by some tens of meV in a covalent semiconductor, by up to several tenths of an eV in an oxide, and by 1 to 4 eV where molecular ions or separate groups, such as NO₂⁻ or VO₄³⁻, hold them.", "The DFT code gives the quasiparticle levels, and our own scripts extrapolate them in plane waves and k-points and interpolate them onto a denser mesh of k-points.", "Coordinates of k are in the reciprocal axes of the conventional cell."], "caution": "The crystal's structure or ground state is in some doubt; see the notes after the results.", "structure": {"cell": {"a": 11.506, "b": 3.174, "c": 6.763, "beta": 109.02}, "sites": [["In", "2a", 0, 0, 0], ["Ga", "2a", 0.2506, 0, 0.656], ["Ga", "2a", 0.4943, 0, 0.5226], ["Ga", "2a", 0.7876, 0, 0.2452], ["O", "2a", 0.3602, 0, 0.9164], ["O", "2a", 0.3065, 0, 0.4133], ["O", "2a", 0.6669, 0, 0.5822], ["O", "2a", 0.6329, 0, 0.074], ["O", "2a", 0.9572, 0, 0.291], ["O", "2a", 0.9924, 0, 0.6826]], "relaxed_in": "r²SCAN", "starting_structure": "a calculated one from the Alexandria database"}, "values": {"band_gap_eV": 3.89, "gap_type": "indirect", "valence_top_at": "zone-boundary point k = (0.5, 0.5, −0.5)", "conduction_bottom_at": "Γ", "least_direct_gap_eV": 4.17, "least_direct_gap_at": "Γ", "numerical_error_eV": 0.07, "quasiparticle_weight_at_valence_top": 0.77, "quasiparticle_weight_at_conduction_bottom": 0.84, "gap_between_the_same_states_in_r²SCAN_eV": 2.34, "gap_between_the_same_states_with_bare_exchange_eV": 11.2, "band_gap_with_spin_orbit_eV": 3.89, "least_direct_gap_with_spin_orbit_eV": 4.17}, "measured": ["Measured on In0.5Ga1.5O3 (alloy, monoclinic beta-Ga2O3 type (dominant), C2/m): band gap 4.55 eV (film)."], "ground_state": {"method": "r²SCAN", "program": "dft", "energy_above_hull_meV_per_atom": 96, "band_gap_eV": 2.34, "magnetic_order": "none"}, "notes_on_the_results": {"notes": ["On 48 k-points, with the screening and the empty bands cut off at 100 eV, G₀W₀'s gap is an unconverged 3.48 eV. Extrapolating the mesh, from 24 and 48 points, changes that by +0.01 eV. Extrapolating the basis, by runs with harder PAW files and cutoffs of up to 260 eV on a coarser mesh, and by a remainder that is fitted to higher cutoffs in small cells, changes it by +0.40 eV. The numerical error is about ±0.07 eV, mostly from the basis.", "Spin–orbit coupling changes r²SCAN's gap by under 0.02 eV.", "The remaining notes are on the crystal's structure and ground state.", "The crystal's relaxation moved far from the starting structure."]}, "run_times": {"this_property": ["G₀W₀@r²SCAN quasiparticle energies with their ground state, 5 runs (10 atoms): from 15 s (12 k-points, 309 bands, 100 eV screening cutoff) to 2.5 min (12 k-points, 622 bands, 165 eV screening cutoff) on 4 vCPUs, summing to 4.5 min.", "G₀W₀@r²SCAN quasiparticle energies with their ground state (10 atoms, 12 k-points, 1,171 bands, 260 eV screening cutoff): 35 s on 16 vCPUs (AMD EPYC).", "r²SCAN single point with band energies (10 atoms, 96 k-points, bands at 18 k-points): 5 s on 4 vCPUs (AMD EPYC 9R45).", "r²SCAN+SOC single point with band energies (10 atoms, 96 k-points, with a search for the band edges over many further k-points): 11 s on 16 vCPUs (AMD EPYC).", "Together these used 31 vCPU-minutes."]}}